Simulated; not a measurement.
{"title": "Ligand's removal by a hydrogen atom, on β-Si₃N₄(0001) with 6.0 NH₂ and 6.0 NH per nm²: first SiH₂I₂ binds at N–H and loses I as HI; and in this step an H atom takes the grafted group's I, as HI", "sort": "ligand's removal by a hydrogen atom", "process": "Steps of this sort occur in a plasma's half-cycle of atomic layer deposition. These molecules and this surface are one of many combinations that were calculated for comparison, and need not be a working process.", "equation": "N–SiH₂I* + H → N–SiH₂* + HI", "notation": "A star marks what is bound to the surface. The atoms before a grafted atom count the surface's hydrogens that its ligands have taken, and it may be bonded to more.", "surface": "β-Si₃N₄(0001) with 6.0 NH₂ and 6.0 NH per nm², carrying the product of N–H* + SiH₂I₂ → N–SiH₂I* + HI. Its Si atom is bonded to one NH of the face's own", "molecules": ["SiH₂I₂, diiodosilane", "H, hydrogen atom", "HI, hydrogen iodide"], "series": [{"series": "on several surfaces: first SiH₂I₂ binds at X–H and loses I as HI; and in this step an H atom takes the grafted group's I, as HI", "what_changes": "the surface", "here": "β-Si₃N₄(0001) with 6.0 NH₂ and 6.0 NH per nm²"}, {"series": "on β-Si₃N₄(0001) with 6.0 NH₂ and 6.0 NH per nm²: first SiH₂L₂ binds at N–H and loses L as HL; and in this step an H atom takes the grafted group's L, as HL", "what_changes": "the ligand L", "here": "I"}], "method": {"slab": "The slab was cut from the bulk crystal, with five atomic planes. Its lowest layers are held at the bulk's places, and their cut bonds are capped with H. Its top was annealed with the learned potential PET-MAD-S 1.6, and r²SCAN+rVV10 then chose among several forms. The cell has r²SCAN+rVV10's own lattice constants. The crystal's own narrow channels run straight through the slab, to its held back. For this record DFT relaxed all but the 60 held atoms of the slab's 162 (Si₄₆N₆₉H₄₆I), in a periodic cell of 13.16 by 13.16 Å at 120° (1.50 nm²) that is 25 Å high. Any DFT that went into making the slab beforehand, as for its lattice constants, was done in our DFT code, another plane-wave PAW code.", "dft": "Plane-wave PAW DFT in VASP 6.6.1, with a cutoff of 500 eV, the Γ point alone, Gaussian smearing of 0.01 eV and a dipole correction. Each gas is one molecule in a box, at the same cutoff. The PAW datasets are VASP's H_GW, I, N_GW_new and Si, whose projectors are applied in real space on slabs. Structures were converged on r²SCAN+rVV10's own forces, to 0.03 eV/Å unless a doubt says otherwise, by our optimiser, in which a learned potential only chooses the next point. Each energy is then a single point from a fresh start, with its total moment held at a whole number. Where a closed shell on a slab had orbitals that polarise easily, or a narrow gap, a start with opposed moments was tried too, and a triplet if that won, if the gap was narrow or, in r²SCAN+rVV10, if one atom had filled and empty levels close together. A molecule with a small gap was tried at other total moments. Other methods began from r²SCAN+rVV10's moments, and on a slab kept an open shell's total. The lowest state is given, and that search can miss a lower one. The values in HSE06-D3(BJ), rev-vdW-DF2 and RPBE are such single points on r²SCAN+rVV10's structures, and not those methods' own minima or saddles. RPBE has no dispersion term, so can put a state that dispersion binds, as it does a large adsorbed molecule, far too high. Short launches in RPBE start each run, seed its spins, and print the charges of r²SCAN+rVV10's orbitals, which they then hold still. Their energies and forces, of which VASP can warn, aren't used.", "search": "The radical was set down by rule at the most open site, and the path was sought in DFT from there, with no wider search. Each saddle has a negative curvature in DFT, and was followed down on both sides. Another path, or another reaction altogether, may exist.", "clusters": "A value “on a cluster” is the slab's in HSE06-D3(BJ), plus the named method's less HSE06-D3(BJ)'s on H5INSi, which is cut from each structure around the reacting atoms, with H on its 1 cut bonds. A gas is its own cluster. Those runs are PySCF's, all-electron and scalar-relativistic (X2C), with density fitting and no counterpoise correction. The functionals are in x2c-TZVPPall with added diffuse functions, and the VV10 and rVV10 terms are evaluated on densities that were converged without them. CCSD(T) is on restricted Hartree–Fock orbitals in x2c-TZVPPall, with a frozen core, and without the empty natural orbitals that MP2 and HSE06 hardly fill. MP2 adds those orbitals and the step to x2c-QZVPPall with diffuse functions, without extrapolating. Whatever the cluster leaves out, such as most of a molecule's binding by dispersion, stays the hybrid's. As a test of the cut, the change from r²SCAN+rVV10 to HSE06-D3(BJ) in the barrier differs by 0.09 eV between cluster and slab, or 45% of that value. In six other cases, ωB97M-V's values on a cluster lay a mean 0.07 eV (6%) from its values on the whole slab in our DFT code, mostly binding more, and 0.19 eV (25%) for one adsorption.", "zero_point_terms": "They are harmonic, from the vibrations of 7 atoms at and around the reacting bonds, with all the others held. Each is for r²SCAN+rVV10's own states, and needn't suit a method whose value is between others. DFT's are from central differences of 0.03 Å, which soften the turning of an X–H, so that a free H₂'s or HF's reads up to about 200i cm⁻¹. "}, "known_errors": ["This sort of step hasn't been checked against measurements. Where 17 of our saddles' energies from the gas were set against experiments, mostly for small molecules on silicon and metals, r²SCAN+rVV10 was off by 0.38 eV on average (70% of their mean size), and too low in 16. On the same structures the error was 0.30 eV (55%) in rev-vdW-DF2, 0.28 eV (51%) in RPBE. These checks, and any counts of repeated searches, are from calculations in our DFT code, another code. On our DFT code's structures for 81 cases, VASP's barriers and energies differed from that code's by a mean 0.016 eV in r²SCAN+rVV10 (1.4% of their mean size), by 0.009 eV or less in HSE06-D3(BJ) and RPBE (under 1%), and by 0.031 eV in rev-vdW-DF2 (3%). In the 38 quickest of 64 cases that were repeated whole, r²SCAN+rVV10's values differed by a median 0.013 eV (1%). But three of those searches ended with another path or site, and had values up to fourfold, or 1.5 eV, apart.", "In our DFT code, a finer k-mesh moved barriers and reaction energies by under 0.01 eV on average (under 1%), and by 0.17 eV at most.", "Energies are electronic ones, extrapolated to no smearing, with no zero-point, thermal or entropy terms and no spin–orbit coupling. They hold for this slab and coverage, and the slab's size wasn't varied for this case."], "doubts": ["Some of these results are doubtful; see the notes after them."], "reacting_bonds": {"site_and_mechanism": "at the ligand's I", "bonds_to_form": ["H163–I162"], "bonds_to_break": ["Si159–I162"]}, "outcome": "One saddle was found on the path. The path's largest rise is from the path's start to the products apart.", "values": [{"quantity": "barrier", "definition": "The energy of the saddle less that of the path's start.", "eV": {"r²SCAN+rVV10": 0.19, "CCSD(T) on a cluster": 0.13, "HSE06-D3(BJ)": 0.15, "rev-vdW-DF2": 0.04, "RPBE": -0.14, "ωB97M-V on a cluster": 0.18}, "agreement": "The slab's 3 methods with dispersion span 0.15 eV, or 79% of r²SCAN+rVV10's value. RPBE, without dispersion, has the opposite sign to r²SCAN+rVV10.", "zero_point_term_to_add_eV": {"r²SCAN+rVV10": 0.05}}, {"quantity": "saddle's energy from the gas", "definition": "The energy of the saddle less that of the reactants apart. It's negative where the saddle lies below the gas's level.", "eV": {"r²SCAN+rVV10": 0.03, "CCSD(T) on a cluster": 0.08, "HSE06-D3(BJ)": 0.09, "rev-vdW-DF2": -0.12, "RPBE": -0.02, "ωB97M-V on a cluster": 0.15}, "agreement": "The slab's 3 methods with dispersion disagree on the sign, and span 0.21 eV.", "zero_point_term_to_add_eV": {"r²SCAN+rVV10": 0.09}}, {"quantity": "reverse barrier", "definition": "The energy of the saddle less that of the path's end.", "eV": {"r²SCAN+rVV10": 0.03, "CCSD(T) on a cluster": 0.07, "HSE06-D3(BJ)": 0.04, "rev-vdW-DF2": 0.02, "RPBE": -0.02, "ωB97M-V on a cluster": 0.07}, "agreement": "The slab's 3 methods with dispersion span 0.02 eV.", "zero_point_term_to_add_eV": {"r²SCAN+rVV10": -0.01}}, {"quantity": "largest rise", "definition": "Each method's own largest rise from one state to a later one, between the reactants and the products, among the states that it calculated. In r²SCAN+rVV10 it's from the path's start to the products apart.", "eV": {"r²SCAN+rVV10": 0.44, "CCSD(T) on a cluster": 0.4, "HSE06-D3(BJ)": 0.47, "rev-vdW-DF2": 0.29, "RPBE": 0.12, "ωB97M-V on a cluster": 0.45}, "agreement": "The slab's 3 methods with dispersion span 0.18 eV, or 41% of r²SCAN+rVV10's value.", "zero_point_term_to_add_eV": {"r²SCAN+rVV10": 0.03}}, {"quantity": "adsorption energy", "definition": "The energy of the path's start less that of the reactants apart. It's negative where the gas binds, before it reacts. That state is only where the aimed path led, and no other place was searched.", "eV": {"r²SCAN+rVV10": -0.17, "CCSD(T) on a cluster": -0.05, "HSE06-D3(BJ)": -0.06, "rev-vdW-DF2": -0.16, "RPBE": 0.12, "ωB97M-V on a cluster": -0.03}, "agreement": "The slab's 3 methods with dispersion agree on the sign, and span 0.11 eV, or 65% of r²SCAN+rVV10's value. RPBE, without dispersion, has the opposite sign to r²SCAN+rVV10.", "zero_point_term_to_add_eV": {"r²SCAN+rVV10": 0.04}}, {"quantity": "reaction energy", "definition": "The energy of the products apart less that of the reactants apart. It's negative where the step releases energy. The surface after was relaxed from this path's end, and may not be in its lowest form.", "eV": {"r²SCAN+rVV10": 0.27, "CCSD(T) on a cluster": 0.35, "HSE06-D3(BJ)": 0.41, "rev-vdW-DF2": 0.13, "RPBE": -0.08, "ωB97M-V on a cluster": 0.42}, "agreement": "The slab's 3 methods with dispersion agree on the sign, and span 0.28 eV, or 104% of r²SCAN+rVV10's value. RPBE, without dispersion, has the opposite sign to r²SCAN+rVV10.", "zero_point_term_to_add_eV": {"r²SCAN+rVV10": 0.07}}, {"quantity": "reaction energy before anything leaves", "definition": "The energy of the path's end less that of the reactants apart.", "eV": {"r²SCAN+rVV10": 0.0, "CCSD(T) on a cluster": 0.02, "HSE06-D3(BJ)": 0.05, "rev-vdW-DF2": -0.14, "RPBE": 0.0, "ωB97M-V on a cluster": 0.08}, "agreement": "The slab's 3 methods with dispersion disagree on the sign, and span 0.19 eV.", "zero_point_term_to_add_eV": {"r²SCAN+rVV10": 0.09}}, {"quantity": "desorption energy of what leaves", "definition": "The energy of the products apart less that of the path's end. It includes the surface's relaxation afterwards, and no barrier to it was searched for.", "eV": {"r²SCAN+rVV10": 0.27, "CCSD(T) on a cluster": 0.34, "HSE06-D3(BJ)": 0.36, "rev-vdW-DF2": 0.27, "RPBE": -0.08, "ωB97M-V on a cluster": 0.34}, "agreement": "The slab's 3 methods with dispersion agree on the sign, and span 0.09 eV, or 33% of r²SCAN+rVV10's value. RPBE, without dispersion, has the opposite sign to r²SCAN+rVV10.", "zero_point_term_to_add_eV": {"r²SCAN+rVV10": -0.02}}], "rate_constants": {"about": "log₁₀ of rates in s⁻¹ over one saddle at one site, by harmonic transition-state theory. Each takes its method's energies, and r²SCAN+rVV10's quantum vibrations of the atoms that the zero-point terms cover, with those under 50 cm⁻¹ raised to that. The spread is that of the methods with dispersion. It isn't the whole error, since tunnelling, other paths, anharmonic motion and the other atoms' entropy are left out. None is given where a barrier is too low for the theory, or from a molecule that the method binds by under 3kT. They haven't been checked against measurements, and aren't rates of growth or etching.", "tables": [{"of": "From the gas over the saddle. It's for a free site and an ideal gas at 1 Torr, and holds while adsorbed molecules mostly desorb again. None is given where they would mostly fill the site. The products lie above this saddle, so the whole step can be far slower.", "rates": [{"celsius": 100, "log10_per_second": {"r²SCAN+rVV10": 4.7, "CCSD(T) on a cluster": 3.9, "HSE06-D3(BJ)": 3.8, "rev-vdW-DF2": null, "RPBE": 5.3, "ωB97M-V on a cluster": 3.0}}, {"celsius": 200, "log10_per_second": {"r²SCAN+rVV10": 5.0, "CCSD(T) on a cluster": 4.4, "HSE06-D3(BJ)": 4.3, "rev-vdW-DF2": null, "RPBE": 5.5, "ωB97M-V on a cluster": 3.7}}, {"celsius": 300, "log10_per_second": {"r²SCAN+rVV10": 5.2, "CCSD(T) on a cluster": 4.7, "HSE06-D3(BJ)": 4.7, "rev-vdW-DF2": null, "RPBE": 5.6, "ωB97M-V on a cluster": 4.2}}, {"celsius": 400, "log10_per_second": {"r²SCAN+rVV10": 5.4, "CCSD(T) on a cluster": 5.0, "HSE06-D3(BJ)": 4.9, "rev-vdW-DF2": null, "RPBE": null, "ωB97M-V on a cluster": 4.5}}]}, {"of": "From the path's start over the saddle. The molecule can desorb instead, so this doesn't rank gases by how readily they react. The products lie above this saddle, so the whole step can be far slower.", "rates": [{"celsius": 100, "log10_per_second": {"r²SCAN+rVV10": 10.0, "CCSD(T) on a cluster": null, "HSE06-D3(BJ)": null, "rev-vdW-DF2": 12.0, "RPBE": null, "ωB97M-V on a cluster": null}}, {"celsius": 200, "log10_per_second": {"r²SCAN+rVV10": 10.7, "CCSD(T) on a cluster": null, "HSE06-D3(BJ)": null, "rev-vdW-DF2": null, "RPBE": null, "ωB97M-V on a cluster": null}}]}, {"of": "Backwards from the path's end over the saddle. The molecule can desorb instead, so this doesn't rank gases by how readily they react.", "rates": [{"celsius": 100, "log10_per_second": {"r²SCAN+rVV10": null, "CCSD(T) on a cluster": 11.3, "HSE06-D3(BJ)": 11.7, "rev-vdW-DF2": null, "RPBE": null, "ωB97M-V on a cluster": 11.3}}, {"celsius": 200, "log10_per_second": {"r²SCAN+rVV10": null, "CCSD(T) on a cluster": 11.5, "HSE06-D3(BJ)": 11.8, "rev-vdW-DF2": null, "RPBE": null, "ωB97M-V on a cluster": 11.5}}, {"celsius": 300, "log10_per_second": {"r²SCAN+rVV10": null, "CCSD(T) on a cluster": 11.6, "HSE06-D3(BJ)": 11.9, "rev-vdW-DF2": null, "RPBE": null, "ωB97M-V on a cluster": 11.6}}, {"celsius": 400, "log10_per_second": {"r²SCAN+rVV10": null, "CCSD(T) on a cluster": 11.7, "HSE06-D3(BJ)": 11.9, "rev-vdW-DF2": null, "RPBE": null, "ωB97M-V on a cluster": 11.7}}]}]}, "notes": ["Where two minima follow each other on the path, the saddle between them wasn't located. They can differ in conformation or in bonding.", "A separate search over sites and conformers found no product of this equation alone that lies more than 0.05 eV below this path's.", "HSE06-D3(BJ)'s exact exchange is on VASP's coarser grid (PRECFOCK = Fast). "], "states": {"about": "All of these are r²SCAN+rVV10's, unless a key names another method. An atom's number is its place in the cell, and a bonded neighbour is any atom within about 1.3 times the sum of the covalent radii, which at a saddle can be a mere contact. Energies count from the surface before the step, with any arriving gas far away. An imaginary wavenumber is from DFT's curvature along a direction that the optimiser's model gave, so its size is roughly a lower limit. Stiff vibrations are the harmonic ones above 1300 cm⁻¹, of the atoms around the reacting bonds alone. An atom's moment is that within its Voronoi cell. A slab's gap and edges are those of the whole thin slab at its k-points, surface states and underside included, so they aren't the material's own. Where a molecule has no bound empty level, its LUMO is a state of its box. The dipole is the whole cell's, and is positive where its positive end is on top. Bader's charges are from VASP's smooth valence density, in basins that critic2 found, and in tests lay up to 0.23 e from those of our DFT code (about 6% of Si's, and 10% of H's). ", "in_order": [{"state": "the surface before the step", "is": "a minimum", "lengths_Å": {"Si159–I162": 2.5}, "stiff_vibrations_per_cm": [2228, 2238, 3247], "bonded_neighbours_Å": {"Si159": "H160 1.48, H161 1.48, N134 1.68, I162 2.50", "I162": "Si159 2.50"}, "bader_charges_e": {"Si159": 2.63, "I162": -0.62}, "gap_eV": {"r²SCAN+rVV10": 3.85, "HSE06-D3(BJ)": 4.44}, "band_edges_from_the_vacuum_eV": {"r²SCAN+rVV10": {"highest_filled": -4.8, "lowest_empty": -0.94}, "HSE06-D3(BJ)": {"highest_filled": -5.41, "lowest_empty": -0.97}}, "dipole_e_Å": 0.29}, {"state": "the arriving gas", "is": "an atom of H", "bonded_neighbours_Å": {"H163": "none"}, "bader_charges_e": {"H163": 0.0}, "moments_muB": {"molecule": 1.0, "H163": 1.0}}, {"state": "the path's start", "is": "a minimum", "energy_eV": -0.17, "lengths_Å": {"H163–I162": 3.4, "Si159–I162": 2.49}, "stiff_vibrations_per_cm": [2229, 2239, 3247], "bonded_neighbours_Å": {"Si159": "H160 1.48, H161 1.48, N134 1.68, I162 2.49", "I162": "Si159 2.49", "H163": "none"}, "bader_charges_e": {"Si159": 2.63, "I162": -0.61, "H163": -0.03}, "moments_muB": {"cell": 1.0, "H163": 0.86}, "gap_eV": {"r²SCAN+rVV10": 2.43, "HSE06-D3(BJ)": 3.79}, "dipole_e_Å": 0.28}, {"state": "the saddle", "is": "a saddle", "energy_eV": 0.03, "lengths_Å": {"H163–I162": 1.62, "Si159–I162": 4.11}, "angles_deg": {"Si159–I162–H163": 151}, "stiff_vibrations_per_cm": [2133, 2170, 2264, 3319], "bonded_neighbours_Å": {"Si159": "H161 1.49, H160 1.49, N134 1.71", "I162": "H163 1.62", "H163": "I162 1.62"}, "bader_charges_e": {"Si159": 2.04, "I162": 0.04, "H163": -0.07}, "moments_muB": {"cell": 1.0, "Si159": 0.57, "N134": 0.12}, "gap_eV": {"r²SCAN+rVV10": 2.01, "HSE06-D3(BJ)": 2.54}, "dipole_e_Å": 0.44}, {"state": "intermediate 1", "is": "a minimum", "energy_eV": 0.01, "lengths_Å": {"H163–I162": 1.62, "Si159–I162": 4.54}}, {"state": "the path's end", "is": "a minimum", "energy_eV": 0.0, "lengths_Å": {"H163–I162": 1.62, "Si159–I162": 5.05}, "stiff_vibrations_per_cm": [2132, 2162, 2298, 3321], "bonded_neighbours_Å": {"Si159": "H161 1.49, H160 1.49, N134 1.71", "I162": "H163 1.62", "H163": "I162 1.62"}, "bader_charges_e": {"Si159": 2.02, "I162": 0.05, "H163": -0.06}, "moments_muB": {"cell": 1.0, "Si159": 0.6, "N134": 0.13}, "gap_eV": {"r²SCAN+rVV10": 2.15, "HSE06-D3(BJ)": 2.69}, "dipole_e_Å": 0.43}, {"state": "the surface after the step", "is": "a minimum", "stiff_vibrations_per_cm": [2130, 2161, 3306], "bonded_neighbours_Å": {"Si159": "H161 1.49, H160 1.49, N134 1.71"}, "bader_charges_e": {"Si159": 2.02}, "moments_muB": {"cell": 1.0, "Si159": 0.61, "N134": 0.13}, "gap_eV": {"r²SCAN+rVV10": 2.16, "HSE06-D3(BJ)": 2.7}, "band_edges_from_the_vacuum_eV": {"r²SCAN+rVV10": {"highest_filled": -4.32, "lowest_empty": -2.17}, "HSE06-D3(BJ)": {"highest_filled": -4.71, "lowest_empty": -2.01}}, "dipole_e_Å": 0.44}, {"state": "the leaving gas", "is": "a molecule of HI", "lengths_Å": {"H163–I162": 1.61}, "stiff_vibrations_per_cm": [2342], "bonded_neighbours_Å": {"I162": "H163 1.61", "H163": "I162 1.61"}, "bader_charges_e": {"I162": 0.04, "H163": -0.04}, "homo_lumo_gap_eV": {"r²SCAN+rVV10": 5.61, "HSE06-D3(BJ)": 6.2}}]}, "structures": {"about": "Positions in Å of the reacting groups and the atoms that hold them, with the vacuum along +z. The slab is periodic in its plane, so two bonded atoms may be printed a cell apart. The minima and saddles are r²SCAN+rVV10's.", "the path's start": "N134 2.00 8.89 14.40; Si159 2.25 9.28 16.02; H160 3.15 10.44 16.19; H161 2.74 8.10 16.76; I162 0.19 9.96 17.25; H163 -2.17 11.35 15.24", "the saddle": "N134 1.98 8.94 14.43; Si159 1.73 9.50 16.03; H160 2.50 10.75 16.30; H161 2.15 8.45 17.00; I162 -1.77 11.30 17.22; H163 -2.77 11.83 18.38", "the path's end": "N134 2.00 8.93 14.42; Si159 1.91 9.45 16.05; H160 2.69 10.71 16.25; H161 2.48 8.38 16.93; I162 -2.53 11.69 16.91; H163 -1.98 11.34 18.39"}, "notes_on_the_results": {"doubts": ["At the saddle none of the step's own bonds is clearly forming or breaking: each is either well beyond a bond's length or little changed by the unstable mode, in which I162 moves most. So it's either a very loose saddle or that of another motion on the way, such as a group's turning. Values that rest on it are this path's, and a better path may lie lower."]}, "run_times": ["search for the lowest product with the learned potential PET-MAD and D3(BJ), 2 runs (163 to 164 atoms): 413 to 480 s each on 16 vCPUs (AMD EPYC, Intel Xeon).", "first guesses at the step's saddles with the learned potential PET-MAD and D3(BJ) (164 atoms): 903 s on 16 vCPUs (AMD EPYC).", "relaxations with a learned potential, and not DFT (162 atoms): 51 s on one shared H100.", "checks of the proposed structures with the learned potential PET-MAD and D3(BJ) (164 atoms): 40 s on 8 vCPUs (AMD EPYC).", "single points of a molecule or a capped cluster in HSE06-D3(BJ), ωB97M-V, r²SCAN+rVV10, in a triple-zeta basis, in PySCF, 7 runs (1 to 8 atoms): 4 to 106 s each on 8 vCPUs (AMD EPYC, Intel Xeon).", "CCSD(T) of a molecule or a capped cluster in a triple-zeta basis, with MP2 in a quadruple-zeta one, in PySCF, 4 runs (1 to 7 atoms): 3 to 43 s each on 8 vCPUs (AMD EPYC, Intel Xeon).", "CCSD(T) of a molecule or a capped cluster in a triple-zeta basis, with MP2 in a quadruple-zeta one, in PySCF, 3 runs (8 atoms): 124 to 161 s each on 16 vCPUs (AMD EPYC, Intel Xeon)."]}